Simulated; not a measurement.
{"formula": "MgCd2S3", "space_group": "Imm2", "property": "second-order optical susceptibility", "method": {"name": "r²SCAN perturbation theory to third order, for the electrons at low frequency with the ions held", "program": "The DFT code, with our own scripts for the figures over directions", "known_error": "In our tests on 17 crystals with gaps over 1.5 eV in r²SCAN, a main entry was typically 15% from the one measured with infrared light and at worst 3 times it, in NaNO₂, and small entries were far rougher."}, "notes": ["The response has local fields but no excitons, and keeps r²SCAN's own gap, which is about 2.2 eV on its k-mesh, though a mesh can miss the band edges.", "d is half of χ⁽²⁾, in Voigt's notation with x, y and z along a, b and c. Symmetry, and Kleinman's at low frequency, gives the entries that aren't listed, and all change sign in the inverted crystal.", "A powder's d is Kurtz and Perry's root mean square over orientations, which ignores phase matching. The largest d is a size, without its sign.", "Miller's ratio is the powder's d over the cube of the mean linear susceptibility.", "A direction in square brackets is a lattice vector's.", "The remaining notes are on the crystal's structure and ground state.", "The gap in r²SCAN is typically 20 to 30% too narrow, by our tests."], "structure": {"cell": {"a": 4.107, "b": 12.308, "c": 5.796}, "sites": [["Mg", "2a", 0, 0, 0], ["Cd", "4d", 0, 0.3347, 0.0031], ["S", "2b", 0, 0.5, 0.2676], ["S", "4d", 0, 0.162, 0.2444]], "relaxed_in": "r²SCAN", "starting_structure": "a calculated one from the Alexandria database"}, "values": {"powder_d_pm_per_V": 7.63, "largest_d_with_pump_and_harmonic_polarised_alike_pm_per_V": 10.5, "light_polarised_for_that_d": "along [201]", "d_pm_per_V": {"d31": -9.08, "d32": 8.99, "d33": 0.14}, "refractive_indices_for_light_polarised": {"along a": 2.194, "along b": 2.188, "along c": 2.185}, "miller_ratio_pm_per_V": 0.14}, "ground_state": {"method": "r²SCAN", "program": "dft", "energy_above_hull_meV_per_atom": 12, "magnetic_order": "none"}, "run_times": {"this_property": ["r²SCAN DFPT Raman tensors and χ⁽²⁾ with their ground state (6 atoms, 72 k-points, 576-point k-mesh for the density and further k-points of its own for the field's response): 3.0 min on 16 vCPUs (AMD EPYC)."]}}